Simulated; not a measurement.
{"material": "Zn on GaAs(001)", "family": "semiconductors under one contact", "design": {"semiconductor": "GaAs", "face": "(001)", "contact": "Zn"}, "name": "Zn on GaAs(001)", "semiconductor": "GaAs", "semiconductor_face": "(001)", "contact": "Zn", "contact_structure": "hcp", "contact_space_group": "P6_3/mmc", "spin": "none, so any magnetic order is left out", "terminating_element": null, "segregated_element": null, "method": "Periodic cells of alternating semiconductor and contact, each with two interfaces and its own orientation of the contact, which takes the strain. The learned potential PET-MAD chose each cell's endings and arrangement. Our DFT code then relaxed all but the semiconductor's middle in r²SCAN (PAW, 480 eV). A barrier joins r²SCAN's Fermi level to the bulk's HSE06 band edges through the electrostatic potential in that middle, with spin–orbit coupling in the valence edge. It and the interface energy are means of the cell's two interfaces. The interface energy is against the bulk semiconductor and the strained contact, whose strain energy is r²SCAN's, at the chemical potentials given, which are in the middle of any range that is left free, and against the pure element for any added atoms. What any stress in that crystal adds to their difference is taken out. The comparison with measurements doesn't test that strain energy. The interface energy with no reservoir has each cell at the potentials that favour it least, of those that the two crystals allow. A relaxation has settled once its forces are under 0.12 eV/Å and the next step promises under 0.03 eV, or once they are under 0.35 eV/Å and two steps have gained under 0.03 eV.", "check_against_measurements": {"summary": "The calculated electron barriers were compared with 84 published values, for cleanly laid metals and a few silicides on 16 semiconductors, and their difference between two semiconductors under one contact was 0.42 eV off (root mean square), or 0.38 eV without two partly finished cases. Diamond, SiC, GaN and ZnO were then set aside, as their barriers had been 0.6 to 1.2 eV off in separate checks of changing the contact, and on the other eleven it was 0.30 eV off, against 0.58 eV for predicting none, with barriers that were 0.16 eV too low on average, and nearly 0.4 eV on ZnS, ZnTe and CdTe. The difference between two contacts on one III–V crystal was worse than predicting none, and so was that between two nitrides or other such compounds on Si or Ge. On Ge, counting a later comparison, six of the seven contacts that were calculated under 0.35 eV measure 0.49 to 0.60. The ordered alloys, InAs, GaSb, AlSb, AlP, BP, BAs, BeTe, CdSe, the polar faces of CdS, compound contacts on any of these but Si and Ge, hole barriers, interface energies and the effect of changing the face are unchecked.", "properties": {"electron barrier": {"bar": "missed, with an error in a change of 0.42 eV, against a bar of 0.40 and 1.50 for predicting no change, once two partly finished cases are counted", "least_change_taken_as_resolved": "0.45 eV"}}, "failed": {"a barrier's change between two contacts on one III–V crystal": "an error in a change of 0.22 eV, against a bar of 0.40 and 0.17 for predicting no change", "a barrier's change between two nitrides or other such compounds on Si or Ge": "an error in a change of 0.36 eV, against a bar of 0.40 and 0.26 for predicting no change"}}, "notes": ["arsenic's chemical potential is against its layers as r²SCAN relaxed them, which lie much further apart than in grey arsenic", "every interface is clean and at 0 K; the search lets the outer 3 to 4 Å of each crystal mix, which for a reactive metal can take up most or all of the contact, as that may be only 11 Å thick", "the search is short and can miss the lowest arrangement, and the barriers have no image lowering or band bending", "the k-mesh is shifted to leave out the zone's centre, so states at a band's very edge aren't sampled; a negative barrier means that the Fermi level lies in the band, and its size is rough", "VASP supplied the band edges' small steps from the k-mesh to the true extrema, and the spin–orbit shift"], "caution": "Some of these results are doubtful; see the notes after them.", "electron_barrier_eV": 0.67, "hole_barrier_eV": 0.55, "hse06_band_gap_eV": 1.23, "interface_energy_J_per_m2": 0.45, "interface_energy_with_no_reservoir_J_per_m2": 0.68, "values_are": "means over the cells", "cells_without_a_result": 0, "barrier_standard_error_eV": 0.07, "barrier_standard_error_is": "from the 0.14 eV by which such a contact's cells usually scatter", "chemical_potentials_against_the_elements_eV": {"Ga": -0.45, "As": -0.45, "Zn": 0.0}, "cells": [{"contact_face": "(0001)", "contact_strains_percent": [0.4, -5.5], "area_angstrom2": 96.5, "formula": "As54Ga48Zn101", "electron_barrier_eV": 0.62, "hole_barrier_eV": 0.6, "interface_energy_J_per_m2": 0.38, "rough_electron_barriers_at_the_semiconductors_upper_and_lower_faces_from_the_field_in_its_middle_eV": [0.56, 0.68], "k_mesh": [4, 4, 1], "largest_force_eV_per_angstrom": 0.053, "relaxation_settled": true, "thickest_mixed_layer_angstrom": 0.0, "contact_atoms": 101, "contact_atoms_over_3.6_angstrom_from_the_semiconductors": 81, "structure_from_the_learned_potential": {"lattice_angstrom": [[4.01, 8.019, 0.0], [-8.019, 8.019, 0.0], [-2.131, 1.417, 40.424]], "species": ["Zn", "Zn", "Zn", "Zn", "Zn", "Zn", "Zn", "Zn", "Zn", "Zn", "Zn", "Zn", "Zn", "Zn", "Zn", "Zn", "Zn", "Zn", "Zn", "Zn", "Zn", "Zn", "Zn", "Zn", "Zn", "As", "As", "As", "As", "As", "As", "Ga", "Ga", "Ga", "Ga", "Ga", "Ga", "As", "As", "As", "As", "As", "As", "Ga", "Ga", "Ga", "Ga", "Ga", "Ga", "As", "As", "As", "As", "As", "As", "Ga", "Ga", "Ga", "Ga", "Ga", "Ga", "As", "As", "As", "As", "As", "As", "Ga", "Ga", "Ga", "Ga", "Ga", "Ga", "As", "As", "As", "As", "As", "As", "Ga", "Ga", "Ga", "Ga", "Ga", "Ga", "As", "As", "As", "As", "As", "As", "Ga", "Ga", "Ga", "Ga", "Ga", "Ga", "As", "As", "As", "As", "As", "As", "Ga", "Ga", "Ga", "Ga", "Ga", "Ga", "As", "As", "As", "As", "As", "As", "Ga", "Ga", "Ga", "Ga", "Ga", "Ga", "As", "As", "As", "As", "As", "As", "Zn", "Zn", "Zn", "Zn", "Zn", "Zn", "Zn", "Zn", "Zn", "Zn", "Zn", "Zn", "Zn", "Zn", "Zn", "Zn", "Zn", "Zn", "Zn", "Zn", "Zn", "Zn", "Zn", "Zn", "Zn", "Zn", "Zn", "Zn", "Zn", "Zn", "Zn", "Zn", "Zn", "Zn", "Zn", "Zn", "Zn", "Zn", "Zn", "Zn", "Zn", "Zn", "Zn", "Zn", "Zn", "Zn", "Zn", "Zn", "Zn", "Zn", "Zn", "Zn", "Zn", "Zn", "Zn", "Zn", "Zn", "Zn", "Zn", "Zn", "Zn", "Zn", "Zn", "Zn", "Zn", "Zn", "Zn", "Zn", "Zn", "Zn", "Zn", "Zn", "Zn", "Zn", "Zn", "Zn"], "cartesian_positions_angstrom": [[-0.832, 9.832, -15.409], [-3.575, 10.167, -15.742], [-4.43, 12.662, -15.17], [0.124, 7.459, -15.508], [-3.181, 3.768, -15.127], [-0.617, 3.252, -15.234], [0.402, 0.92, -15.18], [-1.524, 5.634, -14.978], [1.083, 5.122, -15.073], [-5.137, 8.392, -14.894], [-2.489, 7.953, -14.774], [-6.775, 6.517, -14.891], [1.75, 9.41, -14.971], [-4.185, 6.034, -14.361], [2.69, 7.046, -14.82], [-5.984, 10.778, -14.444], [-1.9, 12.164, -14.732], [-2.33, 10.129, -13.258], [-4.171, 12.008, -12.721], [0.17, 4.022, -12.829], [-1.246, 7.878, -12.574], [-0.256, 11.973, -12.676], [3.958, 8.021, -12.729], [1.285, 8.003, -12.786], [-3.964, 7.966, -12.562], [0.025, 6.031, -11.488], [-3.987, 14.016, -11.42], [0.016, 9.917, -11.436], [0.005, 2.039, -11.463], [-4.028, 5.931, -11.308], [-4.041, 10.016, -11.291], [-2.042, 14.022, -9.922], [2.05, 6.056, -9.964], [-1.978, 5.983, -9.94], [-1.946, 2.008, -9.952], [-1.988, 10.0, -9.88], [-6.122, 10.047, -9.908], [-6.024, 8.021, -8.518], [2.01, 8.031, -8.519], [-1.997, 12.023, -8.499], [1.992, 4.045, -8.53], [-1.988, 3.994, -8.514], [-1.995, 7.983, -8.505], [-4.015, 12.023, -7.098], [-8.018, 8.02, -7.086], [-4.013, 8.013, -7.096], [-4.002, 4.014, -7.089], [0.008, 8.019, -7.089], [0.009, 4.011, -7.084], [0.001, 2.003, -5.671], [0.002, 6.016, -5.67], [0.004, 10.026, -5.674], [-4.009, 6.014, -5.671], [-4.013, 10.019, -5.678], [-4.01, 14.03, -5.675], [-6.015, 6.015, -4.253], [-6.015, 10.024, -4.253], [2.005, 6.015, -4.253], [-2.005, 2.005, -4.253], [-2.005, 6.015, -4.253], [-2.005, 10.024, -4.253], [-6.015, 8.019, -2.835], [2.005, 4.01, -2.835], [2.005, 8.019, -2.835], [-2.005, 4.01, -2.835], [-2.005, 8.019, -2.835], [-2.005, 12.029, -2.835], [-4.01, 4.01, -1.418], [-4.01, 8.019, -1.418], [-4.01, 12.029, -1.418], [0.0, 0.0, -1.418], [0.0, 4.01, -1.418], [0.0, 8.019, -1.418], [-4.01, 6.015, 0.0], [-4.01, 10.024, 0.0], [-4.01, 14.034, 0.0], [0.0, 2.005, 0.0], [0.0, 6.015, 0.0], [0.0, 10.024, 0.0], [-2.005, 2.005, 1.418], [-2.005, 6.015, 1.418], [-2.005, 10.024, 1.418], [-6.015, 6.015, 1.418], [-6.015, 10.024, 1.418], [2.005, 6.015, 1.418], [-2.005, 4.01, 2.835], [-2.005, 8.019, 2.835], [-2.005, 12.029, 2.835], [-6.015, 8.019, 2.835], [2.005, 4.01, 2.835], [2.005, 8.019, 2.835], [0.0, 0.0, 4.253], [0.0, 4.01, 4.253], [0.0, 8.019, 4.253], [-4.01, 4.01, 4.253], [-4.01, 8.019, 4.253], [-4.01, 12.029, 4.253], [-0.013, 2.0, 5.669], [0.001, 6.014, 5.669], [0.003, 10.024, 5.669], [-3.999, 6.019, 5.679], [-4.014, 10.023, 5.677], [-4.016, 14.033, 5.685], [-6.032, 10.026, 7.08], [-1.998, 10.02, 7.083], [-1.99, 6.027, 7.1], [-6.007, 6.032, 7.085], [2.0, 10.014, 7.1], [1.986, 6.019, 7.105], [-1.964, 4.007, 8.512], [-1.979, 12.034, 8.492], [-6.048, 8.037, 8.514], [-6.058, 12.017, 8.511], [-1.963, 8.03, 8.528], [1.963, 8.018, 8.543], [0.044, 11.966, 9.892], [-4.004, 8.04, 9.844], [-4.019, 12.11, 9.83], [3.969, 8.002, 9.936], [-0.002, 8.002, 10.039], [-0.005, 4.019, 10.005], [-4.03, 6.006, 11.32], [-4.081, 14.002, 11.366], [0.064, 10.066, 11.507], [-0.046, 5.988, 11.505], [-3.976, 10.115, 11.298], [-0.036, 1.944, 11.483], [-1.92, 3.3, 12.602], [-2.047, 13.796, 12.605], [2.042, 8.768, 12.813], [1.974, 6.135, 12.807], [-2.037, 5.889, 12.904], [-2.045, 10.403, 12.786], [-5.946, 9.955, 12.677], [-3.605, 8.019, 12.736], [-3.945, 12.996, 14.376], [-1.988, 8.293, 14.61], [-1.354, 12.488, 14.668], [-2.774, 4.177, 14.79], [0.553, 7.779, 14.767], [3.114, 7.394, 14.8], [-0.206, 3.732, 14.831], [-5.642, 11.228, 14.919], [-6.401, 6.886, 15.139], [-0.227, 10.165, 14.524], [-7.365, 9.331, 14.788], [-4.79, 8.82, 14.779], [-3.806, 6.464, 15.248], [-1.835, 1.789, 15.509], [-1.139, 6.043, 15.605], [-3.035, 10.678, 15.348], [1.517, 5.502, 15.556], [-3.342, 8.508, 17.02], [-4.34, 10.862, 17.67], [-5.17, 13.259, 18.127], [1.153, 3.434, 17.309], [0.162, 5.777, 18.034], [-0.797, 8.125, 17.272], [-1.745, 10.459, 17.91], [-2.741, 12.756, 17.018], [-3.651, 15.123, 17.432], [1.827, 7.66, 17.196], [0.83, 10.014, 17.954], [-0.117, 12.333, 17.179], [-5.093, 6.645, 17.807], [-6.029, 9.007, 17.175], [-0.478, 1.51, 17.975], [-1.533, 3.876, 17.227], [-2.503, 6.232, 18.066], [-3.757, 6.481, 20.584], [-4.664, 8.811, 19.509], [-5.578, 11.237, 19.912], [-7.194, 9.348, 20.6], [-0.18, 3.639, 19.642], [-1.119, 5.981, 20.564], [-2.072, 8.331, 19.76], [-3.023, 10.691, 20.263], [-3.914, 13.127, 20.688], [1.464, 5.581, 20.528], [0.54, 7.92, 19.689], [-0.416, 10.281, 20.503], [-1.453, 12.63, 19.641], [-6.299, 6.987, 20.115], [3.154, 7.453, 19.733], [-1.813, 1.82, 20.546], [-2.773, 4.125, 19.752], [-3.486, 8.653, 22.277], [-4.335, 11.08, 22.43], [-5.248, 13.506, 23.062], [1.028, 3.459, 22.183], [0.18, 5.813, 22.991], [-0.789, 8.132, 22.255], [-1.743, 10.509, 22.812], [-2.68, 12.962, 23.092], [-3.524, 15.308, 22.393], [1.832, 7.716, 22.204], [0.828, 9.965, 23.077], [-0.095, 12.401, 22.233], [-5.026, 6.786, 23.029], [-5.928, 9.207, 23.2], [-0.513, 1.499, 23.078], [-1.483, 3.88, 22.845], [-2.451, 6.294, 22.995]]}, "structure_relaxed_in_r2scan": {"lattice_angstrom": [[4.01, 8.019, 0.0], [-8.019, 8.019, 0.0], [-2.11, 1.513, 40.504]], "species": ["Zn", "Zn", "Zn", "Zn", "Zn", "Zn", "Zn", "Zn", "Zn", "Zn", "Zn", "Zn", "Zn", "Zn", "Zn", "Zn", "Zn", "Zn", "Zn", "Zn", "Zn", "Zn", "Zn", "Zn", "Zn", "As", "As", "As", "As", "As", "As", "Ga", "Ga", "Ga", "Ga", "Ga", "Ga", "As", "As", "As", "As", "As", "As", "Ga", "Ga", "Ga", "Ga", "Ga", "Ga", "As", "As", "As", "As", "As", "As", "Ga", "Ga", "Ga", "Ga", "Ga", "Ga", "As", "As", "As", "As", "As", "As", "Ga", "Ga", "Ga", "Ga", "Ga", "Ga", "As", "As", "As", "As", "As", "As", "Ga", "Ga", "Ga", "Ga", "Ga", "Ga", "As", "As", "As", "As", "As", "As", "Ga", "Ga", "Ga", "Ga", "Ga", "Ga", "As", "As", "As", "As", "As", "As", "Ga", "Ga", "Ga", "Ga", "Ga", "Ga", "As", "As", "As", "As", "As", "As", "Ga", "Ga", "Ga", "Ga", "Ga", "Ga", "As", "As", "As", "As", "As", "As", "Zn", "Zn", "Zn", "Zn", "Zn", "Zn", "Zn", "Zn", "Zn", "Zn", "Zn", "Zn", "Zn", "Zn", "Zn", "Zn", "Zn", "Zn", "Zn", "Zn", "Zn", "Zn", "Zn", "Zn", "Zn", "Zn", "Zn", "Zn", "Zn", "Zn", "Zn", "Zn", "Zn", "Zn", "Zn", "Zn", "Zn", "Zn", "Zn", "Zn", "Zn", "Zn", "Zn", "Zn", "Zn", "Zn", "Zn", "Zn", "Zn", "Zn", "Zn", "Zn", "Zn", "Zn", "Zn", "Zn", "Zn", "Zn", "Zn", "Zn", "Zn", "Zn", "Zn", "Zn", "Zn", "Zn", "Zn", "Zn", "Zn", "Zn", "Zn", "Zn", "Zn", "Zn", "Zn", "Zn"], "cartesian_positions_angstrom": [[-0.834, 9.785, -15.486], [-3.563, 10.139, -15.703], [-4.432, 12.637, -15.215], [0.12, 7.445, -15.378], [-3.217, 3.76, -15.109], [-0.624, 3.225, -15.173], [0.395, 0.898, -15.221], [-1.566, 5.61, -15.079], [1.069, 5.103, -15.135], [-5.141, 8.353, -14.91], [-2.461, 7.931, -14.718], [-6.805, 6.504, -14.805], [1.736, 9.39, -15.038], [-4.196, 6.026, -14.276], [2.663, 7.032, -14.793], [-5.988, 10.767, -14.482], [-1.906, 12.133, -14.719], [-2.266, 10.117, -13.227], [-4.115, 12.001, -12.737], [0.178, 4.054, -12.839], [-1.227, 7.899, -12.482], [-0.315, 11.98, -12.627], [3.933, 8.02, -12.713], [1.324, 8.064, -12.742], [-3.9, 7.997, -12.527], [0.033, 6.034, -11.463], [-3.977, 14.01, -11.404], [0.026, 9.941, -11.394], [0.012, 2.055, -11.461], [-4.027, 5.946, -11.288], [-4.072, 10.037, -11.274], [-2.041, 14.03, -9.919], [2.052, 6.059, -9.965], [-1.971, 5.976, -9.942], [-1.928, 2.034, -9.945], [-2.008, 10.014, -9.881], [-6.129, 10.049, -9.903], [-6.028, 8.026, -8.507], [2.014, 8.042, -8.522], [-2.0, 12.033, -8.487], [1.991, 4.05, -8.518], [-1.989, 4.004, -8.494], [-2.0, 7.987, -8.508], [-4.019, 12.027, -7.096], [-8.021, 8.02, -7.087], [-4.015, 8.019, -7.1], [-4.006, 4.013, -7.084], [0.008, 8.023, -7.099], [0.012, 4.02, -7.078], [0.002, 2.007, -5.667], [0.002, 6.024, -5.666], [0.002, 10.023, -5.671], [-4.01, 6.019, -5.669], [-4.013, 10.023, -5.674], [-4.011, 14.031, -5.67], [-6.015, 6.015, -4.253], [-6.015, 10.024, -4.253], [2.005, 6.015, -4.253], [-2.005, 2.005, -4.253], [-2.005, 6.015, -4.253], [-2.005, 10.024, -4.253], [-6.015, 8.019, -2.835], [2.005, 4.01, -2.835], [2.005, 8.019, -2.835], [-2.005, 4.01, -2.835], [-2.005, 8.019, -2.835], [-2.005, 12.029, -2.835], [-4.01, 4.01, -1.418], [-4.01, 8.019, -1.418], [-4.01, 12.029, -1.418], [0.0, 0.0, -1.418], [0.0, 4.01, -1.418], [0.0, 8.019, -1.418], [-4.01, 6.015, 0.0], [-4.01, 10.024, 0.0], [-4.01, 14.034, 0.0], [0.0, 2.005, 0.0], [0.0, 6.015, 0.0], [0.0, 10.024, 0.0], [-2.005, 2.005, 1.418], [-2.005, 6.015, 1.418], [-2.005, 10.024, 1.418], [-6.015, 6.015, 1.418], [-6.015, 10.024, 1.418], [2.005, 6.015, 1.418], [-2.005, 4.01, 2.835], [-2.005, 8.019, 2.835], [-2.005, 12.029, 2.835], [-6.015, 8.019, 2.835], [2.005, 4.01, 2.835], [2.005, 8.019, 2.835], [0.0, 0.0, 4.253], [0.0, 4.01, 4.253], [0.0, 8.019, 4.253], [-4.01, 4.01, 4.253], [-4.01, 8.019, 4.253], [-4.01, 12.029, 4.253], [-0.012, 2.001, 5.664], [0.003, 6.017, 5.664], [0.006, 10.026, 5.667], [-3.994, 6.022, 5.673], [-4.013, 10.023, 5.674], [-4.013, 14.035, 5.681], [-6.031, 10.027, 7.075], [-1.996, 10.024, 7.079], [-1.986, 6.02, 7.096], [-6.0, 6.034, 7.081], [2.002, 10.014, 7.097], [1.991, 6.025, 7.099], [-1.957, 4.003, 8.504], [-1.977, 12.04, 8.478], [-6.045, 8.041, 8.509], [-6.049, 12.023, 8.492], [-1.959, 8.03, 8.512], [1.971, 8.021, 8.534], [0.044, 11.97, 9.882], [-3.996, 8.04, 9.845], [-4.015, 12.122, 9.824], [3.976, 8.008, 9.942], [-0.004, 7.982, 10.03], [0.014, 4.031, 9.996], [-4.034, 6.003, 11.299], [-4.081, 14.014, 11.353], [0.075, 10.046, 11.467], [-0.047, 5.985, 11.489], [-3.935, 10.124, 11.272], [-0.001, 1.966, 11.472], [-1.95, 3.298, 12.549], [-2.05, 13.704, 12.577], [2.092, 8.74, 12.788], [1.974, 6.136, 12.8], [-2.061, 5.89, 12.876], [-2.006, 10.507, 12.738], [-5.889, 9.946, 12.656], [-3.658, 8.005, 12.744], [-3.97, 12.974, 14.425], [-2.001, 8.286, 14.6], [-1.377, 12.451, 14.621], [-2.757, 4.154, 14.766], [0.562, 7.783, 14.801], [3.122, 7.364, 14.815], [-0.184, 3.676, 14.882], [-5.656, 11.18, 14.964], [-6.401, 6.859, 15.142], [-0.23, 10.151, 14.499], [-7.373, 9.29, 14.652], [-4.813, 8.766, 14.761], [-3.797, 6.43, 15.307], [-1.809, 1.749, 15.483], [-1.118, 6.014, 15.517], [-3.064, 10.646, 15.331], [1.508, 5.478, 15.502], [-3.352, 8.516, 17.034], [-4.339, 10.868, 17.729], [-5.176, 13.282, 18.098], [1.172, 3.443, 17.354], [0.172, 5.767, 18.063], [-0.812, 8.085, 17.283], [-1.748, 10.447, 17.875], [-2.711, 12.759, 17.026], [-3.61, 15.142, 17.494], [1.848, 7.645, 17.202], [0.838, 9.998, 17.942], [-0.125, 12.337, 17.214], [-5.079, 6.675, 17.829], [-6.038, 9.024, 17.1], [-0.451, 1.513, 18.026], [-1.524, 3.863, 17.219], [-2.502, 6.213, 18.015], [-3.799, 6.468, 20.565], [-4.735, 8.81, 19.502], [-5.6, 11.254, 19.935], [-7.217, 9.35, 20.618], [-0.185, 3.647, 19.686], [-1.142, 5.966, 20.59], [-2.118, 8.309, 19.68], [-3.062, 10.664, 20.233], [-3.888, 13.095, 20.733], [1.464, 5.585, 20.579], [0.538, 7.918, 19.717], [-0.452, 10.284, 20.472], [-1.482, 12.605, 19.63], [-6.318, 6.966, 20.144], [3.143, 7.425, 19.781], [-1.819, 1.815, 20.52], [-2.779, 4.127, 19.709], [-3.477, 8.671, 22.2], [-4.301, 11.099, 22.502], [-5.253, 13.514, 23.088], [1.056, 3.5, 22.243], [0.156, 5.849, 23.044], [-0.812, 8.161, 22.193], [-1.755, 10.52, 22.794], [-2.662, 12.996, 23.146], [-3.54, 15.32, 22.437], [1.836, 7.749, 22.241], [0.818, 9.977, 23.08], [-0.079, 12.409, 22.244], [-5.019, 6.813, 22.999], [-5.906, 9.234, 23.173], [-0.499, 1.553, 23.114], [-1.51, 3.909, 22.73], [-2.464, 6.32, 23.019]]}}, {"contact_face": "(0001)", "contact_strains_percent": [5.7, 1.7], "area_angstrom2": 96.5, "formula": "As54Ga48Zn89", "electron_barrier_eV": 0.84, "hole_barrier_eV": 0.39, "interface_energy_J_per_m2": 0.45, "k_mesh": [4, 2, 1], "largest_force_eV_per_angstrom": 0.076, "relaxation_settled": true, "thickest_mixed_layer_angstrom": 0.0, "contact_atoms": 89, "contact_atoms_over_3.6_angstrom_from_the_semiconductors": 71, "structure_from_the_learned_potential": {"lattice_angstrom": [[-8.019, 0.0, 0.0], [-4.01, -12.029, 0.0], [4.134, 3.681, 38.631]], "species": ["Zn", "Zn", "Zn", "Zn", "Zn", "Zn", "Zn", "Zn", "Zn", "Zn", "Zn", "Zn", "Zn", "Zn", "Zn", "Zn", "Zn", "Zn", "Zn", "Zn", "Zn", "Zn", "As", "As", "As", "As", "As", "As", "Ga", "Ga", "Ga", "Ga", "Ga", "Ga", "As", "As", "As", "As", "As", "As", "Ga", "Ga", "Ga", "Ga", "Ga", "Ga", "As", "As", "As", "As", "As", "As", "Ga", "Ga", "Ga", "Ga", "Ga", "Ga", "As", "As", "As", "As", "As", "As", "Ga", "Ga", "Ga", "Ga", "Ga", "Ga", "As", "As", "As", "As", "As", "As", "Ga", "Ga", "Ga", "Ga", "Ga", "Ga", "As", "As", "As", "As", "As", "As", "Ga", "Ga", "Ga", "Ga", "Ga", "Ga", "As", "As", "As", "As", "As", "As", "Ga", "Ga", "Ga", "Ga", "Ga", "Ga", "As", "As", "As", "As", "As", "As", "Ga", "Ga", "Ga", "Ga", "Ga", "Ga", "As", "As", "As", "As", "As", "As", "Zn", "Zn", "Zn", "Zn", "Zn", "Zn", "Zn", "Zn", "Zn", "Zn", "Zn", "Zn", "Zn", "Zn", "Zn", "Zn", "Zn", "Zn", "Zn", "Zn", "Zn", "Zn", "Zn", "Zn", "Zn", "Zn", "Zn", "Zn", "Zn", "Zn", "Zn", "Zn", "Zn", "Zn", "Zn", "Zn", "Zn", "Zn", "Zn", "Zn", "Zn", "Zn", "Zn", "Zn", "Zn", "Zn", "Zn", "Zn", "Zn", "Zn", "Zn", "Zn", "Zn", "Zn", "Zn", "Zn", "Zn", "Zn", "Zn", "Zn", "Zn", "Zn", "Zn", "Zn", "Zn", "Zn", "Zn"], "cartesian_positions_angstrom": [[-8.716, -5.4, -14.928], [-4.732, -7.678, -14.984], [-0.692, -0.388, -15.002], [-7.339, -7.683, -15.0], [-3.36, -5.396, -14.927], [-2.025, -3.107, -14.825], [-3.344, -0.391, -15.0], [-4.717, -2.974, -14.952], [-7.349, -2.971, -14.958], [-6.029, -10.008, -14.83], [-3.394, -10.015, -14.592], [-8.664, -10.026, -14.612], [-6.025, -0.531, -14.742], [-6.038, -5.335, -14.791], [-10.042, -7.706, -14.656], [-2.007, -1.331, -12.968], [-8.0, -4.057, -12.753], [-4.015, -4.047, -12.746], [-8.208, -8.073, -12.645], [-3.823, -8.07, -12.638], [-11.587, -11.998, -12.72], [-8.473, -11.999, -12.715], [-8.032, -6.032, -11.403], [-3.984, -6.027, -11.402], [-4.023, -2.017, -11.407], [-8.001, -2.022, -11.414], [-3.953, -10.071, -11.343], [-8.072, -10.07, -11.345], [-6.009, -6.033, -9.993], [-10.018, -6.012, -9.95], [-6.014, -10.053, -9.976], [-2.001, -2.011, -9.898], [-10.021, -10.002, -9.873], [-6.016, -1.982, -9.877], [-6.012, -8.033, -8.552], [-6.012, -4.035, -8.536], [-6.012, -12.03, -8.512], [-2.002, -4.024, -8.514], [-10.022, -7.995, -8.492], [-10.023, -12.016, -8.475], [-8.005, -8.018, -7.103], [-4.02, -8.017, -7.102], [-4.011, -4.013, -7.098], [-8.014, -4.012, -7.098], [-3.998, -0.006, -7.076], [-0.008, -0.005, -7.076], [-8.014, -6.016, -5.674], [-8.02, -2.014, -5.669], [-4.014, -6.015, -5.674], [-4.008, -2.014, -5.669], [-8.016, -10.022, -5.671], [-4.012, -10.022, -5.671], [-6.015, -10.024, -4.253], [-6.015, -6.015, -4.253], [-10.024, -10.024, -4.253], [-10.024, -6.015, -4.253], [-2.005, -2.005, -4.253], [-6.015, -2.005, -4.253], [-6.015, -8.019, -2.835], [-6.015, -4.01, -2.835], [-10.024, -8.019, -2.835], [-2.005, -4.01, -2.835], [-2.005, 0.0, -2.835], [-6.015, 0.0, -2.835], [-4.01, -12.029, -1.418], [-4.01, -8.019, -1.418], [-8.019, -12.029, -1.418], [-8.019, -8.019, -1.418], [-8.019, -4.01, -1.418], [-4.01, -4.01, -1.418], [-4.01, -10.024, 0.0], [-4.01, -6.015, 0.0], [-8.019, -10.024, 0.0], [-8.019, -6.015, 0.0], [-8.019, -2.005, 0.0], [-4.01, -2.005, 0.0], [-6.015, -2.005, 1.418], [-10.024, -10.024, 1.418], [-2.005, -2.005, 1.418], [-6.015, -10.024, 1.418], [-6.015, -6.015, 1.418], [-2.005, -6.015, 1.418], [-10.024, -12.029, 2.835], [-10.024, -8.019, 2.835], [-6.015, -12.029, 2.835], [-6.015, -8.019, 2.835], [-6.015, -4.01, 2.835], [-2.005, -4.01, 2.835], [-4.01, -4.01, 4.253], [-8.019, -12.029, 4.253], [-8.019, -4.01, 4.253], [-4.01, -12.029, 4.253], [-4.01, -8.019, 4.253], [-8.019, -8.019, 4.253], [-4.011, -2.002, 5.669], [-8.02, -10.026, 5.675], [-8.03, -2.001, 5.67], [-4.008, -10.024, 5.68], [-4.004, -6.02, 5.669], [-8.023, -6.017, 5.664], [-6.016, -6.026, 7.076], [-6.021, -1.987, 7.079], [-10.019, -6.018, 7.096], [-2.013, -2.001, 7.102], [-10.02, -10.019, 7.106], [-6.017, -10.021, 7.102], [-6.04, -4.011, 8.462], [-1.998, -4.017, 8.514], [-6.03, -8.013, 8.52], [-9.977, -8.015, 8.53], [-2.041, 0.006, 8.529], [-6.023, 0.003, 8.527], [-4.049, -3.95, 9.856], [-3.996, -8.014, 9.869], [-7.999, -4.009, 9.928], [-0.026, -0.052, 9.92], [-4.038, 0.008, 9.978], [-7.994, -8.013, 10.014], [-3.976, -5.989, 11.35], [-4.011, -10.012, 11.372], [-8.035, -2.029, 11.382], [-4.027, -2.035, 11.37], [-7.967, -5.968, 11.403], [-8.03, -10.034, 11.437], [-2.025, -2.324, 12.657], [-1.956, -5.587, 12.666], [-6.026, -2.125, 12.666], [-5.985, -5.738, 12.744], [-6.024, -10.215, 12.743], [-10.037, -9.908, 12.76], [-4.321, -7.947, 13.014], [-3.219, -3.978, 14.619], [-5.962, -3.931, 14.659], [-8.646, -4.053, 14.71], [-7.234, -11.292, 14.85], [-4.575, -11.331, 14.806], [-8.541, -8.854, 14.821], [-7.338, -6.44, 14.907], [-7.274, -1.608, 14.873], [-4.55, -1.562, 14.788], [-5.929, -8.801, 14.904], [-9.9, -11.348, 14.92], [-4.628, -6.229, 14.99], [-3.119, -8.981, 14.991], [-1.908, -1.604, 15.044], [-9.971, -6.52, 15.028], [-11.242, -10.536, 17.156], [-5.897, -10.512, 17.18], [-0.548, -0.887, 17.136], [-8.56, -10.5, 17.12], [-3.236, -0.877, 17.149], [-1.906, -3.322, 17.088], [-5.896, -0.881, 17.153], [-4.583, -3.292, 16.939], [-3.244, -5.67, 17.15], [-7.238, -3.3, 17.011], [-5.94, -5.652, 17.216], [-4.572, -8.074, 17.103], [-8.593, -5.695, 17.141], [-7.221, -8.079, 17.123], [-9.9, -8.106, 17.154], [-3.243, -8.876, 19.308], [-5.901, -8.875, 19.317], [-4.565, -11.282, 19.341], [-8.571, -8.884, 19.299], [-7.241, -11.28, 19.348], [-1.894, -1.678, 19.323], [-9.906, -11.275, 19.375], [-4.575, -1.677, 19.291], [-3.262, -4.053, 19.229], [-7.235, -1.672, 19.305], [-5.907, -4.046, 19.303], [-4.587, -6.449, 19.37], [-8.566, -4.066, 19.238], [-7.22, -6.444, 19.386], [-9.915, -6.457, 19.351], [-11.244, -10.496, 21.558], [-5.902, -10.476, 21.561], [-0.572, -0.918, 21.468], [-8.582, -10.501, 21.556], [-3.219, -0.923, 21.467], [-1.895, -3.339, 21.429], [-5.903, -0.882, 21.504], [-4.588, -3.336, 21.473], [-3.254, -5.703, 21.516], [-7.227, -3.335, 21.484], [-5.906, -5.712, 21.743], [-4.6, -8.066, 21.491], [-8.553, -5.702, 21.53], [-7.212, -8.072, 21.49], [-9.914, -8.056, 21.48]]}, "structure_relaxed_in_r2scan": {"lattice_angstrom": [[-8.019, 0.0, 0.0], [-4.01, -12.029, 0.0], [4.131, 3.674, 38.627]], "species": ["Zn", "Zn", "Zn", "Zn", "Zn", "Zn", "Zn", "Zn", "Zn", "Zn", "Zn", "Zn", "Zn", "Zn", "Zn", "Zn", "Zn", "Zn", "Zn", "Zn", "Zn", "Zn", "As", "As", "As", "As", "As", "As", "Ga", "Ga", "Ga", "Ga", "Ga", "Ga", "As", "As", "As", "As", "As", "As", "Ga", "Ga", "Ga", "Ga", "Ga", "Ga", "As", "As", "As", "As", "As", "As", "Ga", "Ga", "Ga", "Ga", "Ga", "Ga", "As", "As", "As", "As", "As", "As", "Ga", "Ga", "Ga", "Ga", "Ga", "Ga", "As", "As", "As", "As", "As", "As", "Ga", "Ga", "Ga", "Ga", "Ga", "Ga", "As", "As", "As", "As", "As", "As", "Ga", "Ga", "Ga", "Ga", "Ga", "Ga", "As", "As", "As", "As", "As", "As", "Ga", "Ga", "Ga", "Ga", "Ga", "Ga", "As", "As", "As", "As", "As", "As", "Ga", "Ga", "Ga", "Ga", "Ga", "Ga", "As", "As", "As", "As", "As", "As", "Zn", "Zn", "Zn", "Zn", "Zn", "Zn", "Zn", "Zn", "Zn", "Zn", "Zn", "Zn", "Zn", "Zn", "Zn", "Zn", "Zn", "Zn", "Zn", "Zn", "Zn", "Zn", "Zn", "Zn", "Zn", "Zn", "Zn", "Zn", "Zn", "Zn", "Zn", "Zn", "Zn", "Zn", "Zn", "Zn", "Zn", "Zn", "Zn", "Zn", "Zn", "Zn", "Zn", "Zn", "Zn", "Zn", "Zn", "Zn", "Zn", "Zn", "Zn", "Zn", "Zn", "Zn", "Zn", "Zn", "Zn", "Zn", "Zn", "Zn", "Zn", "Zn", "Zn", "Zn", "Zn", "Zn", "Zn"], "cartesian_positions_angstrom": [[-8.701, -5.378, -14.915], [-4.745, -7.678, -14.961], [-0.691, -0.42, -14.978], [-7.31, -7.665, -14.966], [-3.345, -5.387, -14.914], [-2.02, -3.082, -14.801], [-3.34, -0.407, -14.981], [-4.724, -2.926, -14.936], [-7.335, -2.917, -14.93], [-6.028, -10.033, -14.909], [-3.399, -10.017, -14.655], [-8.655, -10.022, -14.667], [-6.027, -0.481, -14.728], [-6.028, -5.3, -14.779], [-10.032, -7.709, -14.658], [-2.01, -1.341, -12.934], [-8.023, -4.05, -12.758], [-3.984, -4.045, -12.763], [-8.322, -8.058, -12.634], [-3.714, -8.058, -12.632], [-11.52, -12.037, -12.684], [-8.537, -12.03, -12.695], [-8.044, -6.022, -11.393], [-3.984, -6.019, -11.394], [-4.018, -2.04, -11.384], [-8.012, -2.046, -11.38], [-3.954, -10.075, -11.363], [-8.083, -10.075, -11.363], [-6.013, -6.032, -10.004], [-10.023, -6.003, -9.948], [-6.018, -10.044, -10.014], [-2.006, -2.018, -9.875], [-10.026, -10.005, -9.89], [-6.015, -1.992, -9.863], [-6.015, -8.034, -8.563], [-6.013, -4.043, -8.525], [-6.016, -12.012, -8.519], [-2.004, -4.029, -8.492], [-10.026, -7.995, -8.498], [-10.026, -12.014, -8.478], [-8.007, -8.021, -7.113], [-4.023, -8.021, -7.112], [-4.015, -4.015, -7.088], [-8.013, -4.015, -7.089], [-4.0, -0.002, -7.081], [-0.011, -0.003, -7.081], [-8.013, -6.022, -5.675], [-8.02, -2.01, -5.67], [-4.016, -6.022, -5.674], [-4.009, -2.009, -5.67], [-8.016, -10.019, -5.674], [-4.013, -10.02, -5.674], [-6.015, -10.024, -4.253], [-6.015, -6.015, -4.253], [-10.024, -10.024, -4.253], [-10.024, -6.015, -4.253], [-2.005, -2.005, -4.253], [-6.015, -2.005, -4.253], [-6.015, -8.019, -2.835], [-6.015, -4.01, -2.835], [-10.024, -8.019, -2.835], [-2.005, -4.01, -2.835], [-2.005, 0.0, -2.835], [-6.015, 0.0, -2.835], [-4.01, -12.029, -1.418], [-4.01, -8.019, -1.418], [-8.019, -12.029, -1.418], [-8.019, -8.019, -1.418], [-8.019, -4.01, -1.418], [-4.01, -4.01, -1.418], [-4.01, -10.024, 0.0], [-4.01, -6.015, 0.0], [-8.019, -10.024, 0.0], [-8.019, -6.015, 0.0], [-8.019, -2.005, 0.0], [-4.01, -2.005, 0.0], [-6.015, -2.005, 1.418], [-10.024, -10.024, 1.418], [-2.005, -2.005, 1.418], [-6.015, -10.024, 1.418], [-6.015, -6.015, 1.418], [-2.005, -6.015, 1.418], [-10.024, -12.029, 2.835], [-10.024, -8.019, 2.835], [-6.015, -12.029, 2.835], [-6.015, -8.019, 2.835], [-6.015, -4.01, 2.835], [-2.005, -4.01, 2.835], [-4.01, -4.01, 4.253], [-8.019, -12.029, 4.253], [-8.019, -4.01, 4.253], [-4.01, -12.029, 4.253], [-4.01, -8.019, 4.253], [-8.019, -8.019, 4.253], [-4.01, -2.001, 5.673], [-8.022, -10.027, 5.673], [-8.031, -2.002, 5.676], [-4.01, -10.023, 5.679], [-4.005, -6.018, 5.671], [-8.025, -6.015, 5.663], [-6.02, -6.027, 7.07], [-6.02, -1.987, 7.082], [-10.021, -6.018, 7.094], [-2.014, -2.001, 7.109], [-10.022, -10.02, 7.102], [-6.019, -10.023, 7.096], [-6.036, -4.014, 8.459], [-1.996, -4.02, 8.517], [-6.041, -8.013, 8.506], [-9.979, -8.016, 8.521], [-2.035, 0.012, 8.531], [-6.024, 0.005, 8.527], [-4.052, -3.943, 9.863], [-4.007, -8.011, 9.854], [-7.99, -4.004, 9.93], [-0.022, -0.063, 9.929], [-4.035, 0.009, 9.974], [-7.999, -8.009, 10.005], [-3.979, -6.008, 11.346], [-4.023, -9.993, 11.36], [-8.029, -2.025, 11.391], [-4.021, -2.027, 11.366], [-7.98, -5.972, 11.396], [-8.04, -10.026, 11.423], [-2.026, -2.398, 12.652], [-1.966, -5.554, 12.671], [-6.012, -2.125, 12.681], [-5.994, -5.772, 12.742], [-6.039, -10.177, 12.752], [-10.045, -9.873, 12.761], [-4.283, -7.962, 13.021], [-3.223, -4.005, 14.611], [-5.926, -3.946, 14.689], [-8.611, -4.04, 14.725], [-7.232, -11.283, 14.848], [-4.562, -11.313, 14.812], [-8.535, -8.86, 14.834], [-7.316, -6.444, 14.909], [-7.284, -1.61, 14.868], [-4.523, -1.586, 14.786], [-5.912, -8.795, 14.929], [-9.891, -11.343, 14.889], [-4.6, -6.283, 15.002], [-3.125, -8.975, 15.019], [-1.886, -1.584, 15.009], [-9.944, -6.524, 15.001], [-11.244, -10.553, 17.146], [-5.901, -10.521, 17.13], [-0.553, -0.885, 17.148], [-8.579, -10.513, 17.118], [-3.246, -0.89, 17.13], [-1.91, -3.311, 17.049], [-5.905, -0.916, 17.116], [-4.578, -3.287, 16.994], [-3.226, -5.669, 17.122], [-7.235, -3.297, 17.037], [-5.933, -5.674, 17.16], [-4.571, -8.092, 17.128], [-8.582, -5.67, 17.108], [-7.238, -8.095, 17.132], [-9.902, -8.12, 17.161], [-3.236, -8.882, 19.338], [-5.907, -8.877, 19.339], [-4.572, -11.283, 19.34], [-8.576, -8.882, 19.331], [-7.243, -11.28, 19.333], [-1.899, -1.663, 19.315], [-9.908, -11.281, 19.354], [-4.571, -1.669, 19.329], [-3.239, -4.051, 19.254], [-7.233, -1.672, 19.323], [-5.9, -4.044, 19.303], [-4.585, -6.446, 19.348], [-8.571, -4.044, 19.259], [-7.226, -6.448, 19.354], [-9.909, -6.457, 19.339], [-11.244, -10.52, 21.579], [-5.911, -10.478, 21.545], [-0.58, -0.908, 21.511], [-8.597, -10.523, 21.581], [-3.213, -0.891, 21.506], [-1.896, -3.306, 21.439], [-5.909, -0.877, 21.522], [-4.592, -3.322, 21.52], [-3.252, -5.665, 21.51], [-7.225, -3.327, 21.52], [-5.908, -5.687, 21.673], [-4.598, -8.073, 21.525], [-8.563, -5.671, 21.511], [-7.216, -8.075, 21.525], [-9.92, -8.066, 21.517]]}}, {"contact_face": "(10-10)", "contact_strains_percent": [6.0, -3.5], "area_angstrom2": 64.3, "formula": "As36Ga32Zn52", "electron_barrier_eV": 0.57, "hole_barrier_eV": 0.66, "interface_energy_J_per_m2": 0.57, "k_mesh": [6, 2, 1], "largest_force_eV_per_angstrom": 0.056, "relaxation_settled": true, "thickest_mixed_layer_angstrom": 0.0, "contact_atoms": 52, "contact_atoms_over_3.6_angstrom_from_the_semiconductors": 40, "structure_from_the_learned_potential": {"lattice_angstrom": [[4.01, 4.01, 0.0], [-8.019, 8.019, 0.0], [-0.06, 3.231, 36.657]], "species": ["Zn", "Zn", "Zn", "Zn", "Zn", "Zn", "Zn", "Zn", "Zn", "Zn", "Zn", "Zn", "Zn", "Zn", "Zn", "Zn", "As", "As", "As", "As", "Ga", "Ga", "Ga", "Ga", "As", "As", "As", "As", "Ga", "Ga", "Ga", "Ga", "As", "As", "As", "As", "Ga", "Ga", "Ga", "Ga", "As", "As", "As", "As", "Ga", "Ga", "Ga", "Ga", "As", "As", "As", "As", "Ga", "Ga", "Ga", "Ga", "As", "As", "As", "As", "Ga", "Ga", "Ga", "Ga", "As", "As", "As", "As", "Ga", "Ga", "Ga", "Ga", "As", "As", "As", "As", "Ga", "Ga", "Ga", "Ga", "As", "As", "As", "As", "Zn", "Zn", "Zn", "Zn", "Zn", "Zn", "Zn", "Zn", "Zn", "Zn", "Zn", "Zn", "Zn", "Zn", "Zn", "Zn", "Zn", "Zn", "Zn", "Zn", "Zn", "Zn", "Zn", "Zn", "Zn", "Zn", "Zn", "Zn", "Zn", "Zn", "Zn", "Zn", "Zn", "Zn", "Zn", "Zn"], "cartesian_positions_angstrom": [[1.2, 1.892, -15.095], [0.202, 6.886, -15.088], [-4.203, 9.352, -15.122], [0.759, 4.435, -14.99], [-6.066, 7.464, -14.939], [3.297, 3.981, -15.059], [-4.265, 5.487, -14.991], [-1.33, 2.436, -14.844], [-1.784, 4.945, -14.679], [-2.337, 7.488, -14.82], [2.145, 2.966, -12.964], [-2.183, 9.65, -13.273], [-4.008, 4.001, -12.799], [-7.458, 8.044, -12.803], [-0.371, 3.948, -12.732], [-4.159, 7.93, -12.885], [-0.024, 5.989, -11.47], [0.073, 1.944, -11.406], [-4.023, 6.009, -11.406], [-4.034, 9.985, -11.389], [1.959, 5.995, -10.0], [-1.97, 6.025, -9.969], [-5.978, 6.011, -9.903], [1.963, 2.011, -9.833], [-2.002, 3.998, -8.568], [2.016, 4.039, -8.504], [-2.016, 8.006, -8.52], [-6.013, 8.004, -8.482], [-3.998, 4.002, -7.118], [-0.019, 4.012, -7.107], [-3.998, 8.009, -7.075], [4.009, 4.015, -7.068], [0.001, 2.013, -5.672], [-0.002, 6.014, -5.683], [-4.007, 5.996, -5.676], [-4.011, 10.021, -5.67], [-6.015, 6.015, -4.253], [2.005, 2.005, -4.253], [2.005, 6.015, -4.253], [-2.005, 6.015, -4.253], [-6.015, 8.019, -2.835], [2.005, 4.01, -2.835], [-2.005, 4.01, -2.835], [-2.005, 8.019, -2.835], [-4.01, 4.01, -1.418], [-4.01, 8.019, -1.418], [4.01, 4.01, -1.418], [0.0, 4.01, -1.418], [-4.01, 6.015, 0.0], [-4.01, 10.024, 0.0], [0.0, 2.005, 0.0], [0.0, 6.015, 0.0], [2.005, 6.015, 1.418], [-2.005, 6.015, 1.418], [-6.015, 6.015, 1.418], [2.005, 2.005, 1.418], [-2.005, 4.01, 2.835], [-2.005, 8.019, 2.835], [-6.015, 8.019, 2.835], [2.005, 4.01, 2.835], [4.01, 4.01, 4.253], [0.0, 4.01, 4.253], [0.0, 8.019, 4.253], [-4.01, 8.019, 4.253], [0.0, 2.006, 5.674], [-0.002, 6.013, 5.678], [-4.013, 6.016, 5.674], [-4.012, 10.022, 5.673], [-2.011, 6.017, 7.088], [-6.017, 6.024, 7.091], [2.006, 6.01, 7.094], [-6.013, 10.021, 7.088], [-1.998, 4.012, 8.51], [-2.021, 8.029, 8.519], [2.018, 3.996, 8.514], [-6.015, 8.021, 8.529], [-4.015, 4.012, 9.904], [0.017, 3.997, 9.908], [-4.014, 8.054, 9.936], [-8.013, 8.03, 9.947], [0.02, 5.997, 11.358], [-4.045, 6.021, 11.4], [-0.045, 2.025, 11.406], [-4.044, 10.038, 11.486], [-1.987, 5.676, 12.708], [-2.008, 2.125, 12.876], [-5.995, 6.252, 12.844], [1.924, 2.182, 12.821], [-3.469, 7.978, 13.038], [0.151, 4.172, 13.294], [-7.331, 7.7, 14.796], [2.195, 4.25, 14.84], [-1.807, 4.071, 14.853], [-4.859, 7.175, 15.006], [-2.28, 6.688, 15.041], [-4.285, 4.665, 14.856], [0.102, 2.164, 14.96], [0.338, 6.184, 15.022], [-2.733, 9.239, 15.125], [-5.281, 9.698, 15.166], [-1.303, 5.677, 17.192], [1.2, 5.184, 17.271], [-3.869, 6.233, 17.205], [-5.749, 8.081, 17.212], [3.702, 4.645, 17.136], [-1.853, 8.221, 17.297], [-3.283, 3.69, 17.165], [-3.711, 10.091, 17.289], [1.683, 2.67, 17.267], [-0.823, 3.18, 17.2], [-2.23, 6.646, 19.452], [-0.421, 4.792, 19.424], [-4.804, 7.154, 19.432], [-7.267, 7.642, 19.332], [2.192, 4.119, 19.439], [-2.758, 9.168, 19.591], [-0.225, 8.606, 19.375], [-5.283, 9.63, 19.433], [0.201, 2.155, 19.472], [-2.38, 2.758, 19.434]]}, "structure_relaxed_in_r2scan": {"lattice_angstrom": [[4.01, 4.01, 0.0], [-8.019, 8.019, 0.0], [-0.095, 3.227, 36.472]], "species": ["Zn", "Zn", "Zn", "Zn", "Zn", "Zn", "Zn", "Zn", "Zn", "Zn", "Zn", "Zn", "Zn", "Zn", "Zn", "Zn", "As", "As", "As", "As", "Ga", "Ga", "Ga", "Ga", "As", "As", "As", "As", "Ga", "Ga", "Ga", "Ga", "As", "As", "As", "As", "Ga", "Ga", "Ga", "Ga", "As", "As", "As", "As", "Ga", "Ga", "Ga", "Ga", "As", "As", "As", "As", "Ga", "Ga", "Ga", "Ga", "As", "As", "As", "As", "Ga", "Ga", "Ga", "Ga", "As", "As", "As", "As", "Ga", "Ga", "Ga", "Ga", "As", "As", "As", "As", "Ga", "Ga", "Ga", "Ga", "As", "As", "As", "As", "Zn", "Zn", "Zn", "Zn", "Zn", "Zn", "Zn", "Zn", "Zn", "Zn", "Zn", "Zn", "Zn", "Zn", "Zn", "Zn", "Zn", "Zn", "Zn", "Zn", "Zn", "Zn", "Zn", "Zn", "Zn", "Zn", "Zn", "Zn", "Zn", "Zn", "Zn", "Zn", "Zn", "Zn", "Zn", "Zn"], "cartesian_positions_angstrom": [[1.191, 1.898, -15.114], [0.244, 6.883, -15.053], [-4.229, 9.405, -15.073], [0.81, 4.438, -14.962], [-6.044, 7.492, -14.892], [3.332, 3.998, -15.058], [-4.248, 5.5, -14.975], [-1.296, 2.432, -14.81], [-1.78, 4.912, -14.736], [-2.307, 7.501, -14.793], [2.147, 2.945, -13.01], [-2.186, 9.62, -13.281], [-4.032, 4.008, -12.796], [-7.478, 8.012, -12.779], [-0.364, 3.951, -12.738], [-4.174, 7.934, -12.888], [-0.032, 5.995, -11.462], [0.065, 1.943, -11.407], [-4.036, 6.02, -11.395], [-4.042, 9.969, -11.367], [1.958, 5.98, -10.0], [-1.981, 6.017, -9.972], [-5.983, 6.016, -9.905], [1.958, 2.012, -9.849], [-2.006, 3.991, -8.564], [2.009, 4.032, -8.492], [-2.022, 8.005, -8.516], [-6.017, 8.008, -8.478], [-4.004, 3.999, -7.12], [-0.022, 4.009, -7.106], [-4.003, 8.01, -7.076], [4.006, 4.013, -7.07], [-0.001, 2.013, -5.666], [-0.003, 6.013, -5.679], [-4.008, 5.998, -5.673], [-4.012, 10.02, -5.664], [-6.015, 6.015, -4.253], [2.005, 2.005, -4.253], [2.005, 6.015, -4.253], [-2.005, 6.015, -4.253], [-6.015, 8.019, -2.835], [2.005, 4.01, -2.835], [-2.005, 4.01, -2.835], [-2.005, 8.019, -2.835], [-4.01, 4.01, -1.418], [-4.01, 8.019, -1.418], [4.01, 4.01, -1.418], [0.0, 4.01, -1.418], [-4.01, 6.015, 0.0], [-4.01, 10.024, 0.0], [0.0, 2.005, 0.0], [0.0, 6.015, 0.0], [2.005, 6.015, 1.418], [-2.005, 6.015, 1.418], [-6.015, 6.015, 1.418], [2.005, 2.005, 1.418], [-2.005, 4.01, 2.835], [-2.005, 8.019, 2.835], [-6.015, 8.019, 2.835], [2.005, 4.01, 2.835], [4.01, 4.01, 4.253], [0.0, 4.01, 4.253], [0.0, 8.019, 4.253], [-4.01, 8.019, 4.253], [-0.001, 2.003, 5.674], [0.002, 6.011, 5.68], [-4.008, 6.014, 5.671], [-4.007, 10.02, 5.672], [-2.009, 6.002, 7.098], [-6.01, 6.012, 7.093], [2.008, 5.998, 7.106], [-6.011, 10.016, 7.091], [-2.002, 3.998, 8.524], [-2.011, 8.016, 8.516], [2.027, 3.982, 8.524], [-6.015, 8.011, 8.519], [-4.02, 3.992, 9.93], [0.018, 3.975, 9.929], [-4.012, 8.037, 9.935], [-7.998, 8.028, 9.966], [0.047, 5.974, 11.369], [-4.045, 6.02, 11.397], [-0.05, 2.004, 11.411], [-4.041, 10.009, 11.478], [-1.97, 5.746, 12.719], [-1.987, 2.122, 12.921], [-5.988, 6.239, 12.868], [1.92, 2.138, 12.826], [-3.491, 7.982, 13.081], [0.161, 4.201, 13.38], [-7.313, 7.726, 14.878], [2.208, 4.265, 14.91], [-1.85, 4.073, 14.865], [-4.873, 7.183, 15.031], [-2.301, 6.701, 15.058], [-4.308, 4.697, 14.947], [0.112, 2.184, 15.008], [0.315, 6.207, 15.073], [-2.748, 9.246, 15.132], [-5.262, 9.699, 15.151], [-1.311, 5.677, 17.14], [1.185, 5.197, 17.256], [-3.85, 6.281, 17.188], [-5.785, 8.108, 17.186], [3.677, 4.651, 17.132], [-1.832, 8.247, 17.242], [-3.272, 3.719, 17.136], [-3.717, 10.112, 17.243], [1.668, 2.701, 17.185], [-0.834, 3.196, 17.2], [-2.26, 6.661, 19.356], [-0.454, 4.793, 19.334], [-4.822, 7.163, 19.363], [-7.278, 7.647, 19.279], [2.189, 4.098, 19.328], [-2.755, 9.196, 19.498], [-0.264, 8.558, 19.318], [-5.295, 9.639, 19.302], [0.219, 2.143, 19.346], [-2.361, 2.75, 19.334]]}}, {"contact_face": "(0001)", "contact_strains_percent": [5.2, -4.2], "area_angstrom2": 96.5, "formula": "As54Ga48Zn79", "electron_barrier_eV": 0.66, "hole_barrier_eV": 0.56, "interface_energy_J_per_m2": 0.4, "rough_electron_barriers_at_the_semiconductors_upper_and_lower_faces_from_the_field_in_its_middle_eV": [0.83, 0.49], "k_mesh": [4, 4, 1], "largest_force_eV_per_angstrom": 0.048, "relaxation_settled": true, "thickest_mixed_layer_angstrom": 0.0, "contact_atoms": 79, "contact_atoms_over_3.6_angstrom_from_the_semiconductors": 59, "structure_from_the_learned_potential": {"lattice_angstrom": [[4.01, 8.019, 0.0], [-8.019, 8.019, 0.0], [-0.21, 5.315, 36.913]], "species": ["Zn", "Zn", "Zn", "Zn", "Zn", "Zn", "Zn", "Zn", "Zn", "Zn", "Zn", "Zn", "Zn", "Zn", "Zn", "Zn", "Zn", "Zn", "Zn", "Zn", "Zn", "Zn", "Zn", "Zn", "Zn", "As", "As", "As", "As", "As", "As", "Ga", "Ga", "Ga", "Ga", "Ga", "Ga", "As", "As", "As", "As", "As", "As", "Ga", "Ga", "Ga", "Ga", "Ga", "Ga", "As", "As", "As", "As", "As", "As", "Ga", "Ga", "Ga", "Ga", "Ga", "Ga", "As", "As", "As", "As", "As", "As", "Ga", "Ga", "Ga", "Ga", "Ga", "Ga", "As", "As", "As", "As", "As", "As", "Ga", "Ga", "Ga", "Ga", "Ga", "Ga", "As", "As", "As", "As", "As", "As", "Ga", "Ga", "Ga", "Ga", "Ga", "Ga", "As", "As", "As", "As", "As", "As", "Ga", "Ga", "Ga", "Ga", "Ga", "Ga", "As", "As", "As", "As", "As", "As", "Ga", "Ga", "Ga", "Ga", "Ga", "Ga", "As", "As", "As", "As", "As", "As", "Zn", "Zn", "Zn", "Zn", "Zn", "Zn", "Zn", "Zn", "Zn", "Zn", "Zn", "Zn", "Zn", "Zn", "Zn", "Zn", "Zn", "Zn", "Zn", "Zn", "Zn", "Zn", "Zn", "Zn", "Zn", "Zn", "Zn", "Zn", "Zn", "Zn", "Zn", "Zn", "Zn", "Zn", "Zn", "Zn", "Zn", "Zn", "Zn", "Zn", "Zn", "Zn", "Zn", "Zn", "Zn", "Zn", "Zn", "Zn", "Zn", "Zn", "Zn", "Zn", "Zn", "Zn"], "cartesian_positions_angstrom": [[-4.807, 5.508, -15.223], [-0.026, 3.501, -15.213], [-0.668, 10.964, -15.174], [-0.432, 8.433, -15.206], [-3.391, 11.924, -15.157], [0.228, 0.987, -15.211], [-3.063, 9.418, -15.08], [-2.606, 6.968, -15.076], [-3.571, 14.473, -15.157], [-5.386, 7.944, -14.936], [1.811, 9.978, -14.937], [2.253, 4.979, -14.782], [-2.461, 4.493, -14.882], [1.978, 7.48, -14.723], [-5.627, 10.434, -14.701], [-0.26, 5.957, -14.43], [-2.201, 13.4, -13.122], [-2.134, 10.751, -13.067], [-3.856, 8.066, -12.871], [3.808, 7.964, -12.884], [1.098, 3.951, -12.742], [0.244, 7.982, -12.728], [-1.391, 3.835, -12.698], [-3.899, 4.015, -12.742], [-4.426, 12.027, -12.592], [-0.013, 1.98, -11.525], [-0.011, 5.905, -11.461], [-4.013, 6.084, -11.44], [-0.042, 9.967, -11.384], [-3.966, 9.961, -11.339], [-4.0, 14.107, -11.35], [-1.993, 2.011, -9.954], [-2.013, 5.995, -9.951], [-6.062, 10.022, -9.95], [1.958, 5.998, -9.928], [-5.976, 6.06, -9.915], [-1.991, 9.994, -9.853], [2.001, 8.02, -8.535], [-2.005, 4.0, -8.526], [-1.989, 12.047, -8.524], [-6.013, 12.018, -8.525], [-1.994, 7.978, -8.49], [-6.018, 8.042, -8.498], [-3.994, 12.029, -7.1], [-0.002, 4.005, -7.096], [4.0, 8.017, -7.091], [-4.009, 4.01, -7.09], [-4.005, 8.021, -7.082], [0.009, 8.014, -7.081], [-0.004, 2.002, -5.677], [0.005, 6.006, -5.674], [0.002, 10.023, -5.675], [-4.01, 6.013, -5.672], [-4.005, 10.027, -5.676], [-4.013, 14.031, -5.679], [-6.015, 6.015, -4.253], [-6.015, 10.024, -4.253], [2.005, 6.015, -4.253], [-2.005, 2.005, -4.253], [-2.005, 6.015, -4.253], [-2.005, 10.024, -4.253], [-6.015, 8.019, -2.835], [2.005, 4.01, -2.835], [2.005, 8.019, -2.835], [-2.005, 4.01, -2.835], [-2.005, 8.019, -2.835], [-2.005, 12.029, -2.835], [-4.01, 4.01, -1.418], [-4.01, 8.019, -1.418], [-4.01, 12.029, -1.418], [0.0, 0.0, -1.418], [0.0, 4.01, -1.418], [0.0, 8.019, -1.418], [-4.01, 6.015, 0.0], [-4.01, 10.024, 0.0], [-4.01, 14.034, 0.0], [0.0, 2.005, 0.0], [0.0, 6.015, 0.0], [0.0, 10.024, 0.0], [-2.005, 2.005, 1.418], [-2.005, 6.015, 1.418], [-2.005, 10.024, 1.418], [-6.015, 6.015, 1.418], [-6.015, 10.024, 1.418], [2.005, 6.015, 1.418], [-2.005, 4.01, 2.835], [-2.005, 8.019, 2.835], [-2.005, 12.029, 2.835], [-6.015, 8.019, 2.835], [2.005, 4.01, 2.835], [2.005, 8.019, 2.835], [0.0, 0.0, 4.253], [0.0, 4.01, 4.253], [0.0, 8.019, 4.253], [-4.01, 4.01, 4.253], [-4.01, 8.019, 4.253], [-4.01, 12.029, 4.253], [-0.002, 2.002, 5.667], [-0.009, 6.014, 5.668], [-0.002, 10.021, 5.666], [-4.013, 6.017, 5.667], [-4.005, 10.022, 5.672], [-4.009, 14.034, 5.669], [-6.016, 10.022, 7.091], [-6.016, 6.016, 7.097], [1.998, 6.016, 7.087], [-1.999, 10.024, 7.101], [-2.009, 2.007, 7.091], [-2.013, 6.026, 7.098], [1.995, 4.009, 8.498], [-1.993, 12.029, 8.514], [-6.015, 8.018, 8.518], [-2.026, 4.014, 8.501], [1.991, 8.019, 8.508], [-2.003, 8.023, 8.529], [-4.011, 12.01, 9.901], [-0.014, -0.005, 9.918], [-0.023, 4.037, 9.899], [-4.013, 8.011, 9.949], [0.002, 12.038, 9.958], [0.005, 8.041, 9.956], [-4.013, 14.01, 11.327], [-4.056, 10.029, 11.365], [-0.052, 2.026, 11.316], [0.024, 6.013, 11.367], [-3.977, 6.019, 11.409], [-0.021, 10.038, 11.414], [-2.018, 13.95, 12.611], [-6.086, 10.162, 12.613], [2.036, 5.827, 12.658], [-2.066, 10.03, 12.663], [-2.014, 2.105, 12.682], [-1.958, 6.066, 12.704], [-3.704, 13.476, 14.609], [-0.674, 7.473, 14.716], [-2.638, 3.479, 14.882], [2.13, 3.956, 14.609], [-0.108, 2.446, 14.49], [-3.2, 8.449, 14.731], [-3.433, 10.979, 14.795], [0.047, -0.055, 14.8], [-5.47, 6.971, 14.914], [-1.168, 12.466, 14.689], [-0.412, 4.958, 14.645], [-2.98, 5.963, 15.035], [1.821, 6.456, 15.097], [1.607, 8.948, 14.974], [-0.876, 9.968, 14.877], [-5.686, 9.455, 15.022], [-0.144, 8.777, 17.143], [-2.146, 4.757, 17.257], [-0.395, 11.297, 17.154], [-2.388, 7.288, 17.247], [-4.668, 5.771, 17.184], [-2.911, 12.294, 17.091], [-2.664, 9.786, 17.192], [-4.894, 8.284, 17.264], [-3.173, 14.778, 17.158], [-5.19, 10.794, 17.235], [0.591, 1.261, 17.163], [2.366, 7.794, 17.31], [2.608, 5.252, 17.294], [0.339, 3.747, 16.949], [-1.928, 2.274, 17.354], [0.09, 6.253, 17.119], [1.56, 8.968, 19.704], [-0.485, 4.925, 19.388], [-2.759, 3.446, 19.812], [-0.71, 7.45, 19.42], [-2.943, 5.933, 19.59], [-1.206, 12.452, 19.425], [-0.939, 9.979, 19.435], [-3.176, 8.462, 19.555], [-5.491, 6.936, 19.478], [-3.415, 10.955, 19.499], [-5.783, 9.446, 19.567], [-0.003, -0.102, 19.488], [-3.738, 13.441, 19.502], [2.006, 3.948, 19.524], [-0.235, 2.436, 19.434], [1.763, 6.446, 19.568]]}, "structure_relaxed_in_r2scan": {"lattice_angstrom": [[4.01, 8.019, 0.0], [-8.019, 8.019, 0.0], [-0.169, 5.311, 36.852]], "species": ["Zn", "Zn", "Zn", "Zn", "Zn", "Zn", "Zn", "Zn", "Zn", "Zn", "Zn", "Zn", "Zn", "Zn", "Zn", "Zn", "Zn", "Zn", "Zn", "Zn", "Zn", "Zn", "Zn", "Zn", "Zn", "As", "As", "As", "As", "As", "As", "Ga", "Ga", "Ga", "Ga", "Ga", "Ga", "As", "As", "As", "As", "As", "As", "Ga", "Ga", "Ga", "Ga", "Ga", "Ga", "As", "As", "As", "As", "As", "As", "Ga", "Ga", "Ga", "Ga", "Ga", "Ga", "As", "As", "As", "As", "As", "As", "Ga", "Ga", "Ga", "Ga", "Ga", "Ga", "As", "As", "As", "As", "As", "As", "Ga", "Ga", "Ga", "Ga", "Ga", "Ga", "As", "As", "As", "As", "As", "As", "Ga", "Ga", "Ga", "Ga", "Ga", "Ga", "As", "As", "As", "As", "As", "As", "Ga", "Ga", "Ga", "Ga", "Ga", "Ga", "As", "As", "As", "As", "As", "As", "Ga", "Ga", "Ga", "Ga", "Ga", "Ga", "As", "As", "As", "As", "As", "As", "Zn", "Zn", "Zn", "Zn", "Zn", "Zn", "Zn", "Zn", "Zn", "Zn", "Zn", "Zn", "Zn", "Zn", "Zn", "Zn", "Zn", "Zn", "Zn", "Zn", "Zn", "Zn", "Zn", "Zn", "Zn", "Zn", "Zn", "Zn", "Zn", "Zn", "Zn", "Zn", "Zn", "Zn", "Zn", "Zn", "Zn", "Zn", "Zn", "Zn", "Zn", "Zn", "Zn", "Zn", "Zn", "Zn", "Zn", "Zn", "Zn", "Zn", "Zn", "Zn", "Zn", "Zn"], "cartesian_positions_angstrom": [[-4.859, 5.516, -15.224], [-0.026, 3.494, -15.122], [-0.662, 10.982, -15.156], [-0.494, 8.436, -15.118], [-3.353, 11.941, -15.096], [0.222, 0.983, -15.139], [-3.044, 9.415, -15.055], [-2.642, 6.958, -15.005], [-3.551, 14.49, -15.095], [-5.403, 7.951, -14.915], [1.791, 9.96, -14.967], [2.233, 4.992, -14.83], [-2.475, 4.475, -14.913], [1.961, 7.472, -14.724], [-5.586, 10.442, -14.748], [-0.252, 5.961, -14.37], [-2.174, 13.38, -13.098], [-2.118, 10.722, -13.05], [-3.816, 8.078, -12.866], [3.773, 7.965, -12.853], [1.148, 3.93, -12.716], [0.294, 7.971, -12.7], [-1.37, 3.885, -12.71], [-3.866, 4.02, -12.725], [-4.407, 12.021, -12.618], [-0.023, 1.98, -11.519], [0.004, 5.903, -11.448], [-4.026, 6.107, -11.432], [-0.032, 9.962, -11.379], [-3.985, 9.953, -11.332], [-4.001, 14.105, -11.35], [-1.986, 2.009, -9.957], [-2.01, 5.999, -9.966], [-6.077, 10.01, -9.954], [1.974, 5.997, -9.925], [-5.989, 6.068, -9.92], [-1.997, 9.986, -9.876], [2.001, 8.02, -8.524], [-2.006, 4.005, -8.53], [-1.989, 12.043, -8.532], [-6.01, 12.011, -8.524], [-1.996, 7.98, -8.492], [-6.02, 8.038, -8.485], [-3.992, 12.026, -7.106], [-0.0, 4.008, -7.102], [3.998, 8.013, -7.085], [-4.01, 4.008, -7.097], [-4.005, 8.019, -7.08], [0.008, 8.014, -7.082], [-0.004, 2.005, -5.676], [0.004, 6.007, -5.673], [0.0, 10.025, -5.674], [-4.011, 6.009, -5.672], [-4.005, 10.028, -5.674], [-4.012, 14.026, -5.676], [-6.015, 6.015, -4.253], [-6.015, 10.024, -4.253], [2.005, 6.015, -4.253], [-2.005, 2.005, -4.253], [-2.005, 6.015, -4.253], [-2.005, 10.024, -4.253], [-6.015, 8.019, -2.835], [2.005, 4.01, -2.835], [2.005, 8.019, -2.835], [-2.005, 4.01, -2.835], [-2.005, 8.019, -2.835], [-2.005, 12.029, -2.835], [-4.01, 4.01, -1.418], [-4.01, 8.019, -1.418], [-4.01, 12.029, -1.418], [0.0, 0.0, -1.418], [0.0, 4.01, -1.418], [0.0, 8.019, -1.418], [-4.01, 6.015, 0.0], [-4.01, 10.024, 0.0], [-4.01, 14.034, 0.0], [0.0, 2.005, 0.0], [0.0, 6.015, 0.0], [0.0, 10.024, 0.0], [-2.005, 2.005, 1.418], [-2.005, 6.015, 1.418], [-2.005, 10.024, 1.418], [-6.015, 6.015, 1.418], [-6.015, 10.024, 1.418], [2.005, 6.015, 1.418], [-2.005, 4.01, 2.835], [-2.005, 8.019, 2.835], [-2.005, 12.029, 2.835], [-6.015, 8.019, 2.835], [2.005, 4.01, 2.835], [2.005, 8.019, 2.835], [0.0, 0.0, 4.253], [0.0, 4.01, 4.253], [0.0, 8.019, 4.253], [-4.01, 4.01, 4.253], [-4.01, 8.019, 4.253], [-4.01, 12.029, 4.253], [-0.001, 2.004, 5.668], [-0.007, 6.017, 5.671], [-0.001, 10.022, 5.666], [-4.018, 6.019, 5.668], [-4.01, 10.025, 5.671], [-4.016, 14.037, 5.671], [-6.018, 10.026, 7.093], [-6.022, 6.023, 7.095], [1.997, 6.018, 7.095], [-2.002, 10.027, 7.092], [-2.008, 2.005, 7.088], [-2.016, 6.026, 7.093], [1.994, 4.011, 8.503], [-1.996, 12.035, 8.497], [-6.02, 8.027, 8.521], [-2.029, 4.013, 8.491], [1.995, 8.027, 8.514], [-2.013, 8.029, 8.514], [-4.002, 12.02, 9.899], [-0.012, -0.007, 9.939], [-0.033, 4.045, 9.902], [-4.014, 8.013, 9.947], [-0.004, 12.047, 9.944], [-0.01, 8.045, 9.941], [-3.996, 14.009, 11.327], [-4.042, 10.038, 11.354], [-0.056, 2.04, 11.33], [0.008, 6.027, 11.344], [-3.969, 6.021, 11.385], [-0.063, 10.045, 11.375], [-1.998, 13.919, 12.617], [-6.062, 10.19, 12.598], [2.024, 5.74, 12.597], [-2.074, 10.02, 12.696], [-2.06, 2.059, 12.64], [-1.957, 6.017, 12.705], [-3.685, 13.477, 14.631], [-0.655, 7.469, 14.693], [-2.628, 3.482, 14.832], [2.123, 3.972, 14.642], [-0.09, 2.447, 14.404], [-3.179, 8.462, 14.761], [-3.422, 10.987, 14.832], [0.052, -0.053, 14.844], [-5.454, 6.958, 14.913], [-1.154, 12.461, 14.701], [-0.408, 4.944, 14.681], [-2.981, 5.948, 15.001], [1.814, 6.461, 15.013], [1.613, 8.954, 14.948], [-0.848, 9.969, 14.88], [-5.7, 9.446, 14.997], [-0.147, 8.771, 17.177], [-2.145, 4.759, 17.241], [-0.394, 11.284, 17.235], [-2.41, 7.27, 17.217], [-4.675, 5.752, 17.201], [-2.898, 12.302, 17.132], [-2.656, 9.776, 17.199], [-4.912, 8.286, 17.28], [-3.152, 14.769, 17.173], [-5.163, 10.795, 17.2], [0.606, 1.264, 17.19], [2.35, 7.795, 17.296], [2.608, 5.259, 17.228], [0.35, 3.753, 17.074], [-1.899, 2.262, 17.288], [0.094, 6.248, 17.113], [1.536, 8.959, 19.656], [-0.475, 4.93, 19.404], [-2.749, 3.442, 19.593], [-0.722, 7.443, 19.414], [-2.935, 5.909, 19.589], [-1.219, 12.454, 19.463], [-0.969, 9.965, 19.486], [-3.194, 8.444, 19.496], [-5.492, 6.928, 19.452], [-3.414, 10.954, 19.475], [-5.797, 9.451, 19.542], [-0.014, -0.098, 19.513], [-3.722, 13.441, 19.46], [2.023, 3.959, 19.449], [-0.249, 2.434, 19.448], [1.766, 6.435, 19.503]]}}], "notes_on_the_results": {"notes": ["in cells 1, 2, 3 and 4 the two interfaces together are rich in the semiconductor's anions, as the search could choose among a face's endings and add atoms; a real contact with fewer to draw on could have another barrier", "in cell 1 part of the thin contact has sheared or left its crystal's sites, and the interface energy includes what that gained", "the search could add or remove atoms at the chemical potentials given, as if from a reservoir, and the interface energy includes what that gained; had the two crystals been their only source, with pure elements left over, the same cells would give 0.68 J/m², or less if those elements reacted in turn", "in cell 3 the thin contact has sheared, changed its structure or lost its order, as most atoms in its middle have left its crystal's sites, and the interface energy includes what that gained", "the learned potential has this contact's own cell up to 12% from r²SCAN's, so its choice of cells is less sure", "the calculated gap is 0.2 to 0.4 eV narrower than the measured one"]}, "run_times": ["structure search with the learned potential PET-MAD, 5 runs (120 to 203 atoms): 633 to 1,430 s each on 16 vCPUs (AMD EPYC).", "r²SCAN relaxation in our DFT code, 3 runs (181 to 203 atoms): 195 to 225 s each on 60 vCPUs (AMD EPYC, Intel Xeon).", "r²SCAN single point in our DFT code (203 atoms): 1,650 s on 60 vCPUs (AMD EPYC).", "r²SCAN single point in our DFT code, 2 runs (181 to 191 atoms): 178 to 413 s each on 60 vCPUs (AMD EPYC, Intel Xeon).", "r²SCAN relaxation in our DFT code (120 atoms): 95 s on 16 vCPUs (AMD EPYC).", "r²SCAN single point in our DFT code (120 atoms): 139 s on 16 vCPUs (AMD EPYC).", "r²SCAN relaxation of the bulk contact, strained and unstrained, in our DFT code, 4 runs (2 atoms): 379 to 707 s each on 4 vCPUs (Intel Xeon)."]}